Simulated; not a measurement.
{"formula": "CaEuV2O6", "space_group": "Pmn2_1", "property": "relaxed structure and formation energy", "method": {"name": "r²SCAN+U (U = 1 eV on V)", "program": "dft", "known_error": "On oxides and halides with a U in our tests, it missed measured formation enthalpies by 0.03 eV per atom and volumes by 1% on average. Its competing phases and elements may have used any of our builds. Put on one zero, their energies agreed within 0.13 meV per atom in nine of ten, but about one magnetic run in fifty ended in another state."}, "notes": ["A learned potential took the relaxation's first steps, and DFT finished it. No distortion of lower symmetry was looked for, except any that an order of spins or orbitals brings, so the crystal may be unstable against one.", "The hull is built from a list of measured and predicted phases of these elements, in the same method. Most of those were relaxed by a learned potential and then loosely by DFT, which in a few left the potential's cell as it was.", "The energies of the metals with a U, and of O₂, F₂ and Cl₂, each have a shift that is fitted to measured formation enthalpies.", "The states at the Fermi level are averaged over about 0.1 eV.", "A label such as O1 counts that element's sites, in the structure's order.", "r²SCAN puts Eu's filled 4f levels too high, which narrows the gap of a compound of divalent Eu or closes it, and its volume can be 5% too small. It also binds trivalent Eu too weakly, by about 0.6 eV for each Eu atom beyond its usual error, in our test against measurement.", "r²SCAN+U can choose the wrong magnetic order, or give one to a crystal that really has none."], "caution": "Some of these results are doubtful; see the notes after them.", "structure": {"cell": {"a": 7.732, "b": 5.387, "c": 5.331}, "sites": [["Ca", "2a", 0, 0.2119, 0], ["Eu", "2a", 0, 0.7191, 0.4935], ["V", "4b", 0.2495, 0.25, 0.4962], ["O", "2a", 0, 0.2605, 0.5635], ["O", "2a", 0, 0.7642, 0.9345], ["O", "4b", 0.2168, 0.4543, 0.2133], ["O", "4b", 0.2194, 0.9572, 0.276]], "relaxed_in": "r²SCAN+U (U = 1 eV on V)", "before_relaxation": {"source": "a guess, made by putting other elements into another crystal's structure, and relaxing or resizing it with learned potentials", "space_group": "Pmn2_1", "cell": {"a": 7.567, "b": 5.465, "c": 5.346}, "sites": [["Ca", "2a", 0, 0.208, 0], ["Eu", "2a", 0, 0.7121, 0.4847], ["V", "4b", 0.2497, 0.2492, 0.4915], ["O", "2a", 0, 0.2626, 0.5605], ["O", "2a", 0, 0.7644, 0.9307], ["O", "4b", 0.2145, 0.461, 0.2025], ["O", "4b", 0.2169, 0.9643, 0.278]]}}, "values": {"formation_energy_eV_per_atom": -2.992, "energy_above_hull_meV_per_atom": 0, "band_gap_eV": 0.0, "states_at_fermi_level_per_eV_per_atom": 0.41, "unenhanced_sommerfeld_coefficient_mJ_per_K2_per_mol_of_atoms": 0.98, "density_g_per_cm3": 5.83, "volume_Å3_per_atom": 11.1, "magnetic_order": "ferrimagnetic", "kind_of_order_is_decided_in_this_method": false, "net_moment_μB_per_formula_unit": 6.54, "dimensions_of_bonding": 3, "is_polar": true, "nearest_neighbours_Å": {"V–O": 1.88, "Ca–O": 2.34, "Eu–O": 2.36}, "neighbours": {"Ca": "10 O (8 at 2.34 to 2.64 and 2 at 3.00 to 3.02 Å) [2 more O at 3.22 Å]", "Eu": "10 O at 2.36 to 2.99 Å [2 more O at 3.16 Å]", "V": "6 O at 1.88 to 1.99 Å [VO₆ octahedron]", "O1": "2 V at 1.96 Å (159° apart), 1 Ca at 2.34 Å and 2 Eu at 2.50 and 2.94 Å", "O2": "2 V at 1.97 Å (160° apart), 2 Eu at 2.36 and 2.99 Å and 2 Ca at 2.44 and 3.00 Å", "O3": "2 V at 1.88 and 1.99 Å (157° apart), 1 Ca at 2.41 Å and 2 Eu at 2.65 and 2.66 Å", "O4": "2 V at 1.88 and 1.98 Å (158° apart), 1 Eu at 2.42 Å and 2 Ca at 2.63 and 2.64 Å"}, "shortest_distances_of_other_pairs_Å": {"Ca–V": 3.15, "Eu–V": 3.18, "Ca–Eu": 3.74, "V–V": 3.79}, "lowest_mixture_of_other_formulas": [{"formula": "CaEu3V4O12", "space_group": "P1", "share_of_atoms": 0.5, "formation_energy_eV_per_atom": -3.011, "structure_is_by_analogy": true}, {"formula": "Ca3EuV4O12", "space_group": "P1", "share_of_atoms": 0.5, "formation_energy_eV_per_atom": -2.969, "structure_is_by_analogy": true}], "energy_above_that_mixture_meV_per_atom": -2}, "notes_on_the_results": {"notes": ["Through its 10 O, Ca shares faces with 2 Eu and 4 V, edges with 4 Eu and 4 V, and corners with 8 Ca. Through its 10 O, Eu shares faces with 2 Ca and 4 V, edges with 4 Ca and 4 V, and corners with 8 Eu. Through its 6 O, V shares faces with 2 Ca and 2 Eu, edges with 2 Ca and 2 Eu, and corners with 6 V (V–O–V 157 to 160°).", "The formation energy is relative to fcc Ca, distorted bcc Eu (antiferromagnetic in r²SCAN), V's fitted energy and O₂'s fitted energy.", "Learned potentials relaxed some other structures of this formula and put them higher, and DFT didn't calculate them, so one may still be lower. The nearest is in space group Pm-3m, and is estimated to lie about 25 meV per atom higher.", "The relaxed crystal is itself among the listed phases, one built by analogy with a form of CaHoV₂O₆.", "Its Eu has a moment of about 6 μB, which marks it as trivalent, or nearly so. The real trivalent ion has no moment in its ground state, since its orbital moment, which is left out here, cancels its spin. r²SCAN+U also puts its one empty majority-spin 4f level at or just above the Fermi level, which closes any real gap or makes it far too narrow.", "The magnetic order is undecided, since the lowest states are too close to rank with confidence.", "In its magnetic order, a distortion shifts atoms by up to 0.01 Å, which is averaged out in the structure that is given. Before that averaging, Eu has 10 O at 2.36 to 2.99 Å.", "Occupations of the d shells' natural orbitals, out of 1 for each spin, with U = 1 eV on V: V, majority 0.95, 0.45, 0.33, 0.27, 0.25 and minority 0.29, 0.26, 0.17, 0.15, 0.12.", "The electrons with a U may settle in several states, and this is the lowest that a search found in this cell.", "The crystal comes out as a metal with its U, which suits insulators: a U favours moments, and an order of charges or orbitals that would open a gap can be missed."]}, "run_times": {"relaxation_and_ground_state": ["The learned potential PET-OMat, first guess at the structure, which DFT may not use (20 atoms): 9 s on 4 vCPUs (AMD EPYC).", "r²SCAN+U single point, 4 runs (20 atoms, spin-polarised): from 24 s (24 k-points, light settings) to 40 s (36 k-points) on 4 vCPUs (Intel Xeon), summing to 2.1 min.", "r²SCAN+U single point, 23 runs (spin-polarised): from 13 s to 3.0 min (both of those: 20 atoms, 144 k-points, light settings) on 16 vCPUs, summing to 23 min.", "r²SCAN+U search for the lowest filling of the orbitals, 2 runs (20 atoms, spin-polarised, light settings): 45 s (12 k-points) and 6.5 min (18 k-points) on 4 vCPUs (Intel Xeon).", "r²SCAN+U relaxation, 4 runs (20 atoms, 200 k-points, spin-polarised): from 39 s (10 steps) to 3.9 min (9 steps) on 16 vCPUs, summing to 6.3 min.", "r²SCAN+U single point with band energies (20 atoms, 392 k-points, bands at 311 k-points, spin-polarised): 2.2 min on 16 vCPUs (Intel Xeon).", "Together these used 9.0 vCPU-hours."]}}